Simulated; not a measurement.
{"material": "amorphous SiO₂/largely crystalline HfO₂ with an oxide layer of 50% In and 50% Mo", "family": "dipole layers between amorphous silica and largely crystalline hafnia", "design": {"dopant": "Mo", "codopant": "In", "share": 50}, "added_cations_1e14_per_cm2": {"In": 3.63, "Mo": 3.63}, "method": "Learned potentials made this structure. NEP89 quenched the two films, and PET-MAD relaxed them, and then, with every mass set to 25 u, melted the middle of the stack at 5000 K, held it at 3200 K for 4.5 ps, cooled it to 1400 K in 9 ps and then to 100 K, and relaxed it. r²SCAN at 500 eV (PAW, Γ point, dipole correction) then relaxed it for up to 12 steps, towards 0.12 eV/Å. Atoms tagged 0 stayed where the potentials put them, and those tagged 2 moved as one body. The undoped stacks' and crystalline oxides' values were calculated beforehand in the DFT code, with the same PAW files. A threshold shift is the vacuum step of a blank, which is the same stack with a layer of HfO₂, less this stack's.", "check_against_measurements": "This method missed its check: for six elements, differences between mean shifts were 0.32 V off, where 0.25 was allowed and predicting no change gives 0.44. That supports a large change's direction, and not its size. The other quantities are unchecked. No measured shift was compared for In. No measured shift was compared for Mo.", "limits": "There is no silicon channel, gate metal or fixed charge, and the layer was put at the interface by hand. The potentials have no explicit long-range electrostatics. PET-MAD's energies favour large dipoles more than r²SCAN's do, so it probably exaggerates differences between layers. The slab's free faces can set its gap. The melt's height is fixed by an assumed volume for each oxide, which the added thickness mostly repeats.", "note": "This is one small glass. Its step scatters from glass to glass by 0.6 to 1.2 V, depending on the layer, so only the mean of many is a prediction. A state's shares are as the DFT code divides it among the atoms, and another division would give other shares.", "zero_of_the_shifts": "The blank only adds HfO₂ to HfO₂, which should shift nothing, yet its vacuum step lies 0.26 ± 0.05 V from that of the stack with no layer, for an unknown cause. So the zero of these shifts is unsure by about that much, and those from the blank were mostly more negative than the measured ones. This layer's mean shift is negative from the blank and positive from the stack with no layer, so the calculation doesn't show which way it moves a threshold.", "threshold_shift_of_all_cells_V": {"mean": -0.236, "standard_error": 0.079, "cells": 126, "mean_from_the_stack_with_no_layer": 0.022}, "r2SCAN": {"vacuum_step_hafnia_less_silica_eV": -1.582, "slab_gap_eV": 2.006, "highest_filled_state_shares": {"Si": 0.0, "O": 0.96, "Hf": 0.04, "In": 0.0, "Mo": 0.0}, "lowest_empty_state_shares": {"Si": 0.0, "O": 0.4, "Hf": 0.03, "In": 0.01, "Mo": 0.56}, "threshold_shift_V": -0.259, "largest_force_left_eV_per_angstrom": 0.106, "dopants": {"In": {"effective_coordination_number": 4.78, "oxygen_bond_angstrom": 2.128, "share_of_its_oxygens_on_Si": 0.26, "share_of_its_oxygens_on_Hf": 0.58}, "Mo": {"effective_coordination_number": 4.31, "oxygen_bond_angstrom": 1.81, "share_of_its_oxygens_on_Si": 0.11, "share_of_its_oxygens_on_Hf": 0.67}}, "Si_O_Si_bridges": 44, "oxygens_on_one_Si": 8, "O_O_bonds": 0}, "structure_from_the_learned_potentials": {"cell_angstrom": [10.5, 10.5, 30.0], "elements": "Si O O O O Si Si O O O Si O Si O O Si Si O Si Si O O O O O O O Si O O Si O O O O O O O Si O Si Si O O Si O Si O O O O Si O O O O Si O O O Si O O Si O O Si O O Si Si Si O O O O Hf O O Hf Hf O O O O O Hf O O O O O Hf O O O Hf O O O O O O Hf O O Hf Hf Hf O O O O O Hf O O Hf Hf Hf O O Hf O O Hf O O O O Hf Hf O O Hf O Hf O Hf Hf O Hf Hf O O O O O O O O In O Mo O O Mo O O Mo O In Mo In O O O O In O", "tags": "11111010010010001101010101001101001111001001101010010010000111100101101111211121121112111212112221221111212212122111111222222121212211222212222211111111111111111111111111", "positions_angstrom": [[8.717, 2.91, 12.584], [8.35, 10.31, 14.106], [1.983, 8.246, 10.949], [1.879, 10.363, 12.36], [9.027, 4.472, 12.897], [1.683, 9.349, 5.895], [9.098, 6.979, 9.523], [3.358, 4.165, 8.49], [4.925, 0.256, 5.652], [8.408, 8.369, 9.861], [9.61, 0.079, 6.079], [5.833, 0.377, 8.119], [4.87, 1.913, 10.859], [0.012, 7.313, 8.771], [5.95, 8.423, 5.323], [5.747, 9.278, 8.389], [7.834, 1.92, 9.926], [1.716, 5.018, 10.332], [7.364, 8.308, 6.167], [0.311, 2.144, 14.585], [2.105, 6.207, 7.738], [3.495, 9.86, 14.566], [8.967, 1.576, 5.901], [1.718, 1.328, 14.478], [4.511, 8.769, 7.443], [5.611, 8.926, 9.893], [7.072, 8.589, 7.75], [4.584, 9.181, 5.849], [8.184, 0.389, 10.288], [5.072, 0.425, 11.548], [1.116, 0.447, 8.2], [4.555, 3.047, 11.926], [8.209, 4.13, 6.591], [3.106, 8.949, 5.171], [9.122, 6.891, 13.725], [3.185, 6.192, 12.177], [6.272, 2.266, 10.101], [6.378, 8.447, 15.235], [8.014, 2.541, 6.823], [8.266, 6.064, 8.491], [8.482, 9.491, 11.0], [0.682, 6.831, 7.366], [0.907, 7.991, 6.288], [0.954, 9.276, 14.615], [5.606, 9.411, 11.428], [1.533, 2.036, 8.185], [2.027, 10.298, 13.984], [8.243, 2.182, 8.395], [3.668, 6.651, 9.728], [2.145, 10.183, 7.206], [6.48, 2.259, 6.415], [1.114, 9.617, 11.144], [10.131, 0.107, 7.636], [10.202, 5.732, 6.71], [9.961, 2.067, 13.214], [7.892, 6.78, 5.998], [8.597, 5.654, 6.942], [3.987, 2.076, 7.225], [8.492, 9.428, 5.759], [9.13, 6.216, 10.949], [1.921, 5.204, 11.961], [0.648, 6.105, 12.536], [8.722, 2.8, 10.957], [5.31, 1.259, 6.856], [0.48, 10.253, 5.201], [3.639, 1.874, 9.783], [3.064, 2.584, 8.423], [1.16, 10.427, 9.74], [4.501, 8.336, 11.946], [2.675, 5.5, 9.058], [3.388, 7.429, 11.158], [9.542, 5.905, 12.462], [4.017, 7.556, 16.756], [7.189, 10.383, 21.155], [1.836, 9.262, 23.015], [10.089, 2.708, 20.761], [5.79, 9.216, 20.415], [0.704, 6.934, 16.81], [8.834, 9.262, 23.013], [4.532, 9.357, 16.135], [5.221, 6.956, 18.427], [3.586, 8.936, 24.827], [7.152, 9.221, 11.967], [9.081, 0.404, 19.379], [8.041, 2.476, 18.108], [1.832, 1.289, 22.813], [10.076, 1.201, 17.731], [1.544, 4.943, 19.24], [3.603, 5.138, 21.196], [5.335, 4.01, 23.013], [6.461, 5.537, 14.036], [8.836, 4.014, 23.017], [5.261, 3.931, 20.604], [3.376, 7.14, 19.291], [3.585, 1.243, 24.768], [0.084, 6.495, 24.778], [3.587, 10.374, 23.297], [6.679, 2.569, 20.54], [7.085, 6.494, 24.773], [1.836, 4.013, 23.012], [1.501, 1.169, 19.065], [0.026, 5.654, 21.196], [5.582, 9.076, 18.418], [8.381, 1.674, 20.81], [0.088, 3.684, 24.827], [5.664, 4.842, 18.872], [5.335, 7.789, 24.403], [0.084, 10.376, 23.298], [8.628, 6.192, 20.691], [7.084, 3.684, 24.829], [3.513, 2.67, 20.02], [0.084, 8.937, 24.826], [8.833, 1.29, 22.817], [4.137, 3.822, 14.764], [7.563, 6.51, 15.184], [6.03, 0.372, 15.912], [3.975, 10.134, 20.7], [7.491, 4.61, 17.717], [1.287, 3.046, 19.867], [8.834, 7.79, 24.404], [8.836, 6.541, 22.819], [3.586, 6.493, 24.775], [5.334, 2.538, 24.403], [5.333, 1.289, 22.817], [0.085, 1.243, 24.77], [3.459, 0.792, 19.188], [7.083, 8.935, 24.828], [0.213, 3.057, 18.101], [5.333, 6.537, 22.82], [8.734, 5.117, 16.204], [8.835, 2.538, 24.403], [1.834, 7.791, 24.407], [3.176, 10.048, 17.533], [7.087, 5.056, 21.223], [0.086, 5.128, 23.304], [5.336, 9.26, 23.011], [3.586, 5.127, 23.302], [7.086, 1.242, 24.774], [2.014, 6.276, 20.613], [7.086, 5.126, 23.301], [1.834, 6.541, 22.822], [1.835, 2.538, 24.399], [7.086, 10.376, 23.3], [3.585, 3.684, 24.827], [0.621, 3.67, 15.069], [8.865, 8.163, 20.023], [6.359, 3.163, 16.346], [0.232, 9.659, 17.975], [8.12, 0.288, 17.021], [10.015, 1.447, 15.808], [10.023, 9.394, 11.58], [5.723, 3.767, 13.382], [2.052, 3.972, 12.968], [10.205, 9.288, 19.732], [7.325, 2.512, 13.253], [8.873, 8.269, 15.898], [2.484, 4.41, 14.9], [6.619, 6.338, 17.03], [2.349, 4.347, 16.675], [7.811, 9.64, 15.529], [0.183, 10.143, 21.172], [2.127, 8.116, 17.773], [6.622, 1.649, 17.165], [0.307, 4.951, 17.285], [5.307, 1.444, 18.313], [1.048, 8.0, 19.762], [6.268, 7.334, 20.163], [8.867, 5.319, 18.915], [0.463, 7.363, 14.75], [2.274, 6.142, 14.69]]}, "structure_after_r2SCAN": {"cell_angstrom": [10.5, 10.5, 30.0], "elements": "Si O O O O Si Si O O O Si O Si O O Si Si O Si Si O O O O O O O Si O O Si O O O O O O O Si O Si Si O O Si O Si O O O O Si O O O O Si O O O Si O O Si O O Si O O Si Si Si O O O O Hf O O Hf Hf O O O O O Hf O O O O O Hf O O O Hf O O O O O O Hf O O Hf Hf Hf O O O O O Hf O O Hf Hf Hf O O Hf O O Hf O O O O Hf Hf O O Hf O Hf O Hf Hf O Hf Hf O O O O O O O O In O Mo O O Mo O O Mo O In Mo In O O O O In O", "tags": "11111010010010001101010101001101001111001001101010010010000111100101101111211121121112111212112221221111212212122111111222222121212211222212222211111111111111111111111111", "positions_angstrom": [[8.613, 3.009, 12.574], [7.969, 10.514, 14.012], [2.005, 8.296, 10.971], [1.814, 10.449, 12.353], [8.991, 4.55, 12.88], [1.683, 9.349, 5.895], [9.068, 7.031, 9.494], [3.358, 4.165, 8.49], [4.925, 0.256, 5.652], [8.457, 8.474, 9.772], [9.61, 0.079, 6.079], [5.833, 0.377, 8.119], [4.842, 1.897, 10.864], [0.012, 7.313, 8.771], [5.95, 8.423, 5.323], [5.747, 9.278, 8.389], [7.797, 1.964, 9.924], [1.671, 5.032, 10.298], [7.364, 8.308, 6.167], [0.164, 2.233, 14.586], [2.105, 6.207, 7.738], [3.303, 9.949, 14.586], [8.967, 1.576, 5.901], [1.598, 1.476, 14.452], [4.511, 8.769, 7.443], [5.588, 8.905, 9.886], [7.072, 8.589, 7.75], [4.584, 9.181, 5.849], [8.164, 0.453, 10.347], [5.078, 0.404, 11.535], [1.116, 0.447, 8.2], [4.468, 3.005, 11.947], [8.209, 4.13, 6.591], [3.106, 8.949, 5.171], [8.978, 6.959, 13.69], [3.104, 6.194, 12.18], [6.229, 2.29, 10.1], [6.105, 8.549, 15.194], [8.014, 2.541, 6.823], [8.266, 6.064, 8.491], [8.486, 9.524, 10.976], [0.682, 6.831, 7.366], [0.907, 7.991, 6.288], [0.74, 9.474, 14.594], [5.606, 9.386, 11.418], [1.533, 2.036, 8.185], [1.876, 10.434, 13.977], [8.243, 2.182, 8.395], [3.663, 6.638, 9.754], [2.145, 10.183, 7.206], [6.48, 2.259, 6.415], [1.103, 9.646, 11.143], [10.131, 0.107, 7.636], [10.202, 5.732, 6.71], [9.819, 2.129, 13.217], [7.892, 6.78, 5.998], [8.597, 5.654, 6.942], [3.987, 2.076, 7.225], [8.492, 9.428, 5.759], [8.946, 6.307, 10.936], [1.788, 5.283, 11.919], [0.527, 6.233, 12.389], [8.642, 2.886, 10.952], [5.31, 1.259, 6.856], [0.48, 10.253, 5.201], [3.623, 1.857, 9.78], [3.064, 2.584, 8.423], [1.152, 10.433, 9.736], [4.518, 8.303, 11.962], [2.675, 5.5, 9.058], [3.379, 7.433, 11.173], [9.431, 5.996, 12.423], [3.643, 7.591, 16.691], [6.659, 10.426, 21.059], [1.276, 9.32, 22.946], [9.587, 2.726, 20.661], [5.306, 9.254, 20.276], [0.369, 7.02, 16.769], [8.274, 9.32, 22.944], [4.256, 9.389, 16.185], [4.801, 6.927, 18.325], [3.026, 8.993, 24.758], [7.16, 9.174, 11.921], [8.598, 0.451, 19.274], [7.55, 2.564, 18.098], [1.272, 1.347, 22.744], [9.7, 1.289, 17.696], [1.055, 5.054, 19.155], [3.055, 5.19, 21.13], [4.775, 4.068, 22.944], [6.344, 5.705, 13.887], [8.276, 4.071, 22.948], [4.778, 4.02, 20.539], [2.972, 7.198, 19.238], [3.025, 1.3, 24.698], [-0.476, 6.553, 24.709], [3.027, 10.432, 23.228], [6.164, 2.62, 20.498], [6.525, 6.551, 24.704], [1.276, 4.071, 22.943], [1.028, 1.289, 18.987], [-0.502, 5.718, 21.128], [5.217, 9.109, 18.266], [7.87, 1.708, 20.72], [-0.472, 3.742, 24.758], [5.224, 4.885, 18.764], [4.775, 7.847, 24.334], [-0.476, 10.434, 23.229], [8.069, 6.282, 20.63], [6.524, 3.742, 24.76], [3.029, 2.767, 19.944], [-0.476, 8.995, 24.757], [8.273, 1.348, 22.748], [3.979, 4.184, 14.67], [7.334, 6.662, 15.138], [5.693, 0.463, 15.814], [3.506, 10.198, 20.518], [7.101, 4.678, 17.606], [0.798, 3.165, 19.828], [8.274, 7.848, 24.335], [8.276, 6.599, 22.75], [3.026, 6.551, 24.706], [4.774, 2.596, 24.334], [4.773, 1.346, 22.748], [-0.475, 1.301, 24.701], [2.994, 0.919, 19.08], [6.523, 8.993, 24.759], [-0.241, 3.18, 18.039], [4.773, 6.594, 22.751], [8.437, 5.225, 16.181], [8.275, 2.596, 24.334], [1.274, 7.848, 24.338], [2.775, 10.1, 17.484], [6.52, 5.127, 21.169], [-0.474, 5.186, 23.235], [4.776, 9.318, 22.942], [3.026, 5.185, 23.233], [6.526, 1.3, 24.705], [1.498, 6.369, 20.548], [6.526, 5.183, 23.232], [1.274, 6.599, 22.753], [1.275, 2.596, 24.33], [6.526, 10.434, 23.231], [3.025, 3.742, 24.758], [0.425, 3.774, 15.079], [8.412, 8.199, 19.889], [6.007, 3.249, 16.185], [-0.195, 9.738, 17.916], [7.776, 0.484, 16.887], [9.877, 1.491, 15.788], [10.015, 9.405, 11.582], [5.59, 3.917, 13.322], [1.824, 4.074, 12.972], [9.732, 9.354, 19.647], [7.208, 2.676, 13.253], [8.62, 8.447, 15.752], [2.291, 4.617, 14.84], [6.24, 6.394, 16.904], [2.152, 4.508, 16.619], [7.498, 9.798, 15.435], [-0.384, 10.214, 21.118], [1.753, 8.211, 17.753], [6.206, 1.756, 17.06], [0.049, 4.976, 17.075], [4.833, 1.535, 18.153], [0.633, 8.123, 19.729], [5.852, 7.375, 20.057], [8.309, 5.356, 18.928], [0.191, 7.587, 14.754], [1.969, 6.325, 14.623]]}, "run_times": ["melt and quench of 2 cells with the learned potential PET-MAD, 64 runs (170 atoms): 1,964 to 9,350 s each on 4 vCPUs (AMD EPYC, Intel Xeon).", "r²SCAN relaxation, 128 runs (170 atoms): 116 to 1,309 s each on 16 vCPUs (AMD EPYC, Intel Xeon).", "HSE06 single point, 4 runs (170 atoms): 805 to 995 s each on 16 vCPUs (Intel Xeon)."]}